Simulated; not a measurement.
{"formula": "Rb3NaCe3S8", "space_group": "R-3m", "property": "effective masses", "method": {"name": "r²SCAN+rVV10 without spin–orbit coupling or phonons, as the bare bands' conductivity masses, averaged over each edge's carriers at 300 K", "program": "The DFT code and BoltzTraP2 26.3.1"}, "notes": ["A carrier's mass is the harmonic mean over directions.", "The distance to the next band is the least at one k-point, among the states within 0.1 eV of the edge.", "A density-of-states mass gives the effective density of states at 300 K, and can lie under the conductivity mass where a band isn't parabolic.", "Values are capped at 50 mₑ. A heavier mass is only rough, and the interpolation's noise can make it far too light.", "Coordinates of k are in the reciprocal axes of the conventional cell.", "The remaining notes are on the crystal's structure and ground state.", "r²SCAN leaves the 4f electron of trivalent Ce at the Fermi level, which can make an insulator a metal. A partly filled 4f shell has several states in r²SCAN, and a calculation can end in one that is up to 0.1 eV per atom above the lowest.", "The gap in r²SCAN+rVV10 is typically 20 to 30% too narrow, by our tests."], "caution": "Some of these results are doubtful; see the notes after them.", "structure": {"cell": {"a": 8.208, "c": 22.666}, "sites": [["Rb", "9d", 0.5, 0, 0.5], ["Na", "3a", 0, 0, 0], ["Ce", "9e", 0.5, 0, 0], ["S", "6c", 0, 0, 0.2676], ["S", "18h", 0.1562, 0.8438, 0.6036]], "relaxed_in": "r²SCAN+rVV10", "starting_structure": "a calculated one from the Alexandria database"}, "values": {"electron_mass_mₑ": "over 50", "electron_masses_by_direction_mₑ": {"in the ab plane": "over 50", "along c": "over 50"}, "electron_density_of_states_mass_mₑ": 39, "effective_density_of_conduction_states_at_300_K_per_cm3": 6.1e+21, "conduction_bottom_at": "zone-boundary point k = (0, 0, 1.5)", "distance_to_the_next_conduction_band_eV": 0.0, "hole_mass_mₑ": 7.1, "hole_masses_by_direction_mₑ": {"in the ab plane": 5.6, "along c": 15}, "hole_density_of_states_mass_mₑ": 9.5, "effective_density_of_valence_states_at_300_K_per_cm3": 7.4e+20, "valence_top_at": "zone-boundary point k = (0, 0.5, 1)", "distance_to_the_next_valence_band_eV": 0.0}, "ground_state": {"method": "r²SCAN+rVV10", "program": "dft", "energy_above_hull_meV_per_atom": 68, "magnetic_order": "none"}, "notes_on_the_results": {"notes": ["Electrons, whose edge lies at the zone-boundary point k = (0, 0, 1.5): 75 mₑ in the ab plane and 1400 along c, with a harmonic mean of 110. Their density-of-states mass, with all bands and valleys, is 38.8 mₑ. At the edge's own wavevector, the next band lies 0.01 eV higher. Among the states within 0.1 eV of the edge, that vertical distance falls to zero.", "The gap of these bands, 1.12 eV, is well under HSE06's with spin–orbit coupling, 1.88, so their edges may be other states than the real ones, or have other shapes.", "The conduction band may be cerium's 4f, which r²SCAN misplaces.", "The remaining notes are on the crystal's structure and ground state.", "Its Ce comes out tetravalent, with no moment, which is doubtful in a compound without N, O, F or Cl: in our tests Ce was trivalent in all 30 such compounds that had a gap and a measured structure, though most of their formulas ask for that. So the real crystal, if it exists, may have moments on Ce, and then a narrower gap or none, whatever the method's usual error."], "on_the_method": {"known_error": "We have no test on bands as narrow as its electrons' and holes', whose masses depend strongly on the functional, and whose real carriers often hop as small polarons."}}, "run_times": {"this_property": ["r²SCAN+rVV10 single point with band energies, 5 runs (15 atoms, 25 k-points): from 6 s (bands at 19 k-points) to 49 s (bands at 320 k-points) on 16 vCPUs (Intel Xeon), summing to 1.9 min.", "BoltzTraP2, band interpolation and Boltzmann transport (15 atoms, 21 bands, 164 irreducible k-points): 6 s on 4 vCPUs (AMD EPYC).", "Together these used 31 vCPU-minutes."]}}